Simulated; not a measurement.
{"formula": "Cu2SnS3", "space_group": "Cc", "property": "the optical frequencies, with the atoms that move in each", "method": {"name": "lattice dynamics at Γ, starting from the crystal as relaxed in HSE06+D3", "program": "our DFT code", "as_run": ["Our DFT code calculated the vibrations at Γ by perturbation theory in HSE06+D3, for the relaxed crystal. The force constants come from a coarser k-mesh than usual, on which soft polar vibrations come out too soft."], "in_general": "The harmonic frequencies at the zone centre of the primitive cell are calculated in the ground state's own method and magnetic order, for a metal or an insulator. They leave out the longitudinal shift, anharmonicity and the rest of the zone, so they can't show that a crystal is stable. Against 15 or more crystals' measurements, r²SCAN's and HSE06's highest frequency was typically 2 or 3% off, more if soft. Our DFT code gives the force constants, or VASP the forces on displaced atoms, from which our own scripts take them. The scripts impose the crystal's symmetry and the acoustic sum rule, and find the modes."}, "caution": "Some of these results are doubtful; see the notes after them.", "values": {"lowest_optical_vibration_at_Γ_in_cm⁻¹": null, "highest_vibration_at_Γ_without_the_longitudinal_shift_in_cm⁻¹": null}, "structure": {"cell": {"a": 6.576, "b": 11.4, "c": 6.595, "beta": 109.53}, "sites": [["Cu", "4a", 0, 0.0824, 0], ["Cu", "4a", 0.0108, 0.25, 0.5002], ["Sn", "4a", 0.0245, 0.4073, 0.0187], ["S", "4a", 0.3757, 0.0866, 0.123], ["S", "4a", 0.3785, 0.2582, 0.6347], ["S", "4a", 0.4048, 0.4148, 0.1338]], "relaxed_in": "HSE06+D3", "starting_structure": "a measured one from the Crystallography Open Database"}, "notes_on_the_results": {"notes": ["Our DFT code calculated the vibrations at Γ by perturbation theory in HSE06+D3, for the relaxed crystal. The force constants come from a coarser k-mesh than usual, on which soft polar vibrations come out too soft.", "This tool's values are printed only as calculated, and are too unsure to count as results. It has a soft vibration that may be polar, which may need a finer k-mesh than is used for a cell of this size.", "Optical vibrations at Γ in cm⁻¹, each with the element that has the largest share of its kinetic energy: 54 (53% Cu), 57 (55% Cu), 62 (76% Cu), 71 (66% Cu), 78 (51% Cu), 79 (67% Cu), 90 (63% Cu), 92 (62% Cu), 96 (51% Cu), 97 (49% Cu), 136 (69% Cu), 143 (47% Sn), 153 (80% Cu), 155 (88% Cu), 158 (72% Cu), 243 (83% S), 244 (83% S), 257 (72% S), 266 (77% S), 272 (78% S), 288 (93% S), 288 (93% S), 291 (81% S), 298 (82% S), 309 (89% S), 312 (92% S), 329 (87% S), 330 (91% S), 336 (96% S), 373 (89% S), 374 (88% S), 390 (79% S), 392 (80% S). In a polar crystal these are the transverse frequencies.", "Each element's frequency in cm⁻¹, if one of its atoms moved in every primitive cell, all in step, with the other atoms held, as a root mean square over sites and directions: Cu 137, Sn 179 and S 292. The root mean square of all the frequencies at Γ, with the three acoustic ones as zero, is 233 cm⁻¹."]}, "run_times": {"this_calculation": ["Our DFT code, HSE06+D3 DFPT Γ-point phonons with their ground state (12 atoms, 3×3×3 k-mesh): 11 min on 16 vCPUs (AMD EPYC)."]}}